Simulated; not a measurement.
{"film": "amorphous In–Ga–Zn oxide (In:Ga:Zn = 2:2:1)", "defect": "one added H", "method": "Plane-wave PAW DFT in VASP 6.6.1, with the potentials In_d, Ga_d_GW, Zn, O and H, at 450 eV, in a periodic amorphous cell of about 72 metal atoms, made self-consistent at the one k-point (¼, ¼, ¼). Each run begins with a rough one in PBEsol, which in a charged cell gives a BRMIX warning, as it starts from neutral atoms. Every run is a single point at a structure that r²SCAN relaxed in our DFT code, in a cell that a learned potential had quenched. A defect's structure is a minimum from a search about one site. It needn't be the lowest there, nor its charge the stable one. The cell has one defect for about 100 O, and a uniform background cancels any charge. Its O are matched to the perfect film's by the least movement, which also names any vacant site, and a distance from the defect is from the nearest of that site and its H. The O K edge is the absorption of X-rays by one O's 1s electron, in the dipole approximation, as the mean of three polarisations. The cell is made self-consistent, without spin, with a whole 1s electron or half of one taken from that O and from the cell, in the meta-GGA r²SCAN or LAK. With that density held, the empty levels are found at four special k-points. A line's energy is its level, plus the cost in total energy of the whole hole in the same functional, plus one constant for each method, which puts crystalline ZnO's highest peak at 537.6 eV, the median of seven published spectra, which span 1.1 eV. Lines are Gaussians, 1 eV wide at half height, and there are no vibrations or excitations of a second electron. Everything is for 528 to 548 eV. The edge is where the cross-section first reaches 0.25 Mb, the mean energy is weighted by it, and a peak is a maximum that stands out by 3% of the highest. An initial-state shift is the depth of r²SCAN's 1s level with no hole, less the mean in the perfect cell. For that, the levels of the half of the atoms that lie furthest from the defect are aligned with the perfect cell's. The O is the hydroxyl's, or at a vacancy the one within 4 Å whose level the vacancy changes most, up or down. It's compared with the O at the same site of the perfect film. A film's spectrum would be the mean over all its O. The initial-state shifts aren't corrected for the charged defect's periodic images or background. In, Ga and Zn count as bonded to O within 2.65, 2.35 and 2.5 Å, and to H within 2.45, 2.2 and 2.25, and H to O within 1.3.", "film's_making": "The film is modelled by 8 cubic, periodic and stoichiometric cells of 168 atoms, with no surface and no hydrogen of their own. A learned potential cooled each from a melt, at 10 K/ps from 1,900 to 700 K, at no pressure. r²SCAN relaxed the cells to zero pressure, though a cube keeps a shear stress of about 1 GPa, and aged them: it put a vacancy (neutral, and +2) or a proton at each O, or a hydride beside each metal atom, relaxed, undid that and relaxed again, and kept any form that was over 0.04 eV lower with no O–O or metal–metal bond. A wider search can still find lower ones. A sputtered or ALD film isn't made so, and its structure may differ.", "known_errors": "At three sites in r²SCAN with a whole hole, a 3×3×3 mesh in place of the four k-points changed the cross-section by 1% on average, and moved the edge and peaks by at most 0.1 eV, though a faint peak can come or go. No larger cell was tried, and no second code has repeated a spectrum.", "lab_check": "Six measured peaks of crystalline β-Ga₂O₃, In₂O₃ and Mg(OH)₂ were compared with our nearest ones. On the scale that we had fixed beforehand, from the highest peaks of ZnO and MgO, r²SCAN's with a whole hole were 1.0 eV off on average, or 30% of the peaks' spacing, which misses our bar of 15%. That matched different peaks of MgO, so after seeing the spectra we set the scale here on ZnO alone. On it the miss is 0.5 eV (15%) with a whole hole in either functional, which is no fresh test. Half a hole does as well on the oxides, but gives no separate first peak in the hydroxide. The heights weren't checked, and we found no measured spectrum of a film like these or of a defect.", "series": "O K edges: added H atoms in amorphous In–Ga–Zn oxide (In:Ga:Zn = 2:2:1)", "cell": {"name": "cell 6, site 107", "atoms_with_no_defect": "In28 Ga28 Zn14 O98", "side_Å": 13.03, "film's_density_g/cm³": 5.88}, "charge": "+1", "hydrogen_is": "a hydroxyl", "atoms_within_4_Å_of_the_defect_or_described_below,_by_their_numbers_in_this_cell,_xyz_in_Å": "H 168: 0.00 0.00 0.00; O 138: 0.50 -0.09 0.86; O 123: -1.29 0.21 -1.13; Ga 32: -1.04 -0.37 1.87; O 71: -0.09 2.46 0.01; Ga 46: 1.27 1.76 1.29; Ga 35: -0.51 1.87 -1.81; In 14: -0.45 -0.97 -2.63; O 97: -1.56 -2.06 1.32; O 129: -2.32 0.90 1.50; O 81: -0.57 -2.83 -1.41; O 107: 2.81 0.97 -1.39; Ga 50: -0.47 -3.22 0.42; Zn 59: -1.35 2.55 1.71; O 127: 0.25 0.88 -3.24; In 18: -3.34 0.49 -0.23; O 75: 0.21 1.94 2.80; O 73: 2.94 0.92 1.49; O 156: 1.36 -3.30 0.70; O 102: 1.54 -1.60 -2.97; Ga 44: 2.94 -0.68 -2.22; Zn 56: 1.86 -2.29 2.44; O 72: -1.00 -0.50 3.68; Zn 67: 1.82 -3.08 -1.59; O 104: 3.35 -1.94 -0.95", "O": "atom 138", "is": "a hydroxyl's O", "neighbours_(and_how_many_O_each_metal_has)": "Ga at 1.87 Å (4 O), Ga at 2.05 Å (5 O); H at 0.997 Å", "from_the_defect_Å": 1.0, "in_the_perfect_film": "Ga at 1.81 Å (4 O), Ga at 1.95 Å (5 O), Zn at 2.08 Å (5 O)", "moved_from_there_Å": 0.48, "initial-state_shift_in_r²SCAN_eV": 0.61, "of_which_the_change_from_the_perfect_film_eV": 1.15, "absorption_in_the_perfect_film": {"cross-section_in_Mb_at_every_0.5_eV_from_528_eV": {"r²SCAN, whole hole": "0.00 0.00 0.00 0.00 0.00 0.01 0.04 0.09 0.18 0.35 0.61 0.87 1.06 1.17 1.10 1.02 0.96 0.78 0.68 0.72 0.65 0.56 0.58 0.56 0.50 0.46 0.45 0.47 0.53 0.56 0.51 0.44 0.41 0.40 0.35 0.34 0.35 0.35 0.34 0.33 0.32", "r²SCAN, half a hole": "0.00 0.00 0.00 0.00 0.01 0.03 0.06 0.10 0.17 0.29 0.43 0.60 0.83 1.09 1.25 1.30 1.18 0.94 0.91 0.92 0.81 0.75 0.76 0.70 0.62 0.59 0.61 0.67 0.72 0.67 0.57 0.53 0.53 0.47 0.44 0.43 0.42 0.42 0.40 0.39 0.36", "LAK, whole hole": "0.00 0.00 0.00 0.00 0.00 0.02 0.05 0.09 0.18 0.35 0.60 0.86 1.06 1.18 1.10 1.00 0.91 0.73 0.66 0.70 0.62 0.54 0.56 0.55 0.48 0.44 0.43 0.46 0.52 0.55 0.49 0.42 0.40 0.39 0.35 0.34 0.34 0.35 0.34 0.32 0.31"}, "peaks_in_eV_(and_Mb)": {"r²SCAN, whole hole": "534.5 (1.17), 542.4 (0.56)", "r²SCAN, half a hole": "535.5 (1.30), 542.0 (0.72)", "LAK, whole hole": "534.5 (1.18), 537.4 (0.70), 542.4 (0.55)"}, "edge_eV": {"r²SCAN, whole hole": 532.26, "r²SCAN, half a hole": 532.36, "LAK, whole hole": 532.25}, "mean_energy_eV": {"r²SCAN, whole hole": 538.58, "r²SCAN, half a hole": 538.98, "LAK, whole hole": 538.55}}, "absorption_with_the_defect": {"cross-section_in_Mb_at_every_0.5_eV_from_528_eV": {"r²SCAN, whole hole": "0.00 0.00 0.00 0.00 0.00 0.00 0.00 0.00 0.01 0.03 0.08 0.16 0.31 0.62 0.94 1.03 1.02 1.04 1.03 0.94 0.94 1.17 1.21 0.96 0.79 0.75 0.84 0.82 0.66 0.53 0.48 0.48 0.47 0.42 0.38 0.35 0.34 0.34 0.32 0.31 0.30", "r²SCAN, half a hole": "0.00 0.00 0.00 0.00 0.00 0.00 0.00 0.01 0.02 0.04 0.08 0.13 0.23 0.41 0.61 0.79 0.96 1.06 0.98 0.78 0.67 0.81 1.05 1.08 1.02 1.01 1.14 1.31 1.19 0.98 0.84 0.77 0.68 0.53 0.46 0.44 0.44 0.41 0.39 0.38 0.37", "LAK, whole hole": "0.00 0.00 0.00 0.00 0.00 0.00 0.00 0.00 0.01 0.03 0.07 0.15 0.28 0.55 0.90 1.06 1.06 1.05 0.98 0.88 0.90 1.16 1.27 0.97 0.75 0.69 0.77 0.82 0.68 0.54 0.48 0.47 0.47 0.43 0.39 0.34 0.33 0.33 0.32 0.31 0.30"}, "peaks_in_eV_(and_Mb)": {"r²SCAN, whole hole": "536.7 (1.04), 538.8 (1.25), 541.2 (0.85)", "r²SCAN, half a hole": "536.5 (1.06), 539.3 (1.09), 541.5 (1.31)", "LAK, whole hole": "535.6 (1.06), 538.8 (1.29), 541.4 (0.82)"}, "edge_eV": {"r²SCAN, whole hole": 533.83, "r²SCAN, half a hole": 534.06, "LAK, whole hole": 533.92}, "mean_energy_eV": {"r²SCAN, whole hole": 539.54, "r²SCAN, half a hole": 540.33, "LAK, whole hole": 539.58}}, "change_from_the_perfect_film_eV": {"edge": {"r²SCAN, whole hole": 1.57, "r²SCAN, half a hole": 1.7, "LAK, whole hole": 1.67}, "mean energy": {"r²SCAN, whole hole": 0.96, "r²SCAN, half a hole": 1.35, "LAK, whole hole": 1.02}}, "run_times": ["r²SCAN ground state, with core levels and field gradients, in VASP, 2 runs (168 to 169 atoms): 792 to 976 s each on 16 vCPUs (Intel Xeon).", "r²SCAN single point with a core hole, and its absorption at that density, in VASP, 2 runs (168 to 169 atoms): 2,633 to 3,355 s each on 16 vCPUs (AMD EPYC, Intel Xeon).", "r²SCAN single point with half a core hole, and its absorption at that density, in VASP, 2 runs (168 to 169 atoms): 2,701 to 3,277 s each on 16 vCPUs (AMD EPYC).", "LAK single point with a core hole, and its absorption at that density, in VASP, 2 runs (168 to 169 atoms): 2,456 to 2,996 s each on 16 vCPUs (Intel Xeon).", "LAK ground state, with core levels and field gradients, in VASP, 2 runs (168 to 169 atoms): 735 to 1,017 s each on 16 vCPUs (AMD EPYC)."]}